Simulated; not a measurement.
{"formula": "BaFe2As2", "space_group": "I4/mmm", "property": "altermagnetism and spin splitting", "method": {"name": "r²SCAN", "program": "dft", "known_error": "Its classing of a given order agreed with a second analysis for all 137 antiferromagnets in our tests, so it is as sure as the calculated order and structure."}, "notes": ["In the calculated order, spins are opposed in half of the Fe–Fe pairs at 2.86 Å and in all at 4.04 Å. The real crystal's pattern can be another.", "The remaining notes are on the crystal's structure and ground state.", "In square sheets of Fe in tetrahedra, r²SCAN gives moments that are too large, and often a gap. Real crystals with such sheets are mostly metals, with smaller moments or, as in FeSe and LiFeAs, no magnetic order.", "r²SCAN can give a metal moments that are too large, or that the real one lacks, and can choose the wrong order."], "caution": "The crystal's structure or ground state is in some doubt; see the notes after the results.", "values": {"is_altermagnet": false, "largest_spin_moment_within_a_sphere_μB": 2.91}, "measured": ["Measured: ordered moment 0.87 μB (for Fe, in the orthorhombic phase that forms on cooling, at 5 K, by neutron diffraction, on a powder).", "Measured: ordered moment 0.87 μB (for Fe)."], "structure": {"cell": {"a": 4.038, "c": 13.198}, "sites": [["Ba", "2a", 0, 0, 0], ["Fe", "4d", 0, 0.5, 0.25], ["As", "4e", 0, 0, 0.3546]], "relaxed_in": "r²SCAN", "starting_structure": "a measured one from the Crystallography Open Database"}, "ground_state": {"method": "r²SCAN", "program": "dft", "energy_above_hull_meV_per_atom": 0, "magnetic_order": "antiferromagnetic"}, "notes_on_the_results": {"notes": ["It isn't an altermagnet, since a translation takes one spin's atoms to the other's, which makes the two spins' bands the same at every k-point. None of the orders that were searched is one.", "The remaining notes are on the crystal's structure and ground state.", "Its volume ends 5% larger than in the measured structure from which it began, which is beyond the usual error.", "In its magnetic order, a distortion strains the crystal by up to 2.2%, which is averaged out in the structure that is given."]}}